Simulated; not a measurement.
{"property": "binding energies and charge levels of a defect pair", "host": "silicon", "formula": "Si", "space_group": "Fd-3m", "defect": "Sn on a site of Si next to an interstitial C", "symbol": "Sn_Si–C_i", "method": "The defects' values and the gaps are calculated by DFT, and not measured. The main ones are the hybrid HSE06's, with r²SCAN's beside them where those were obtained. The program is the DFT code, a plane-wave PAW code, at 420 eV, with one mean-value k-point in each supercell. In every functional the cell is held at r²SCAN's lattice, and the host's sites and the distances between them are r²SCAN's. At each charge r²SCAN relaxed many starts in the small cell (sites, bonds made or broken, spins and random moves), and the best of those in the main cell. HSE06 then relaxed the best few at the charges that might be stable, with further starts where a carrier might settle on one atom. In the main cell the lowest states' energies add r²SCAN's change from that k-point to a 2×2×2 mesh. Charged cells have Kumagai and Oba's correction (Phys. Rev. B 89, 195205), by our own code, with the static permittivity. Band edges are the perfect crystal's in the same functional, a hybrid's from a coarse mesh plus r²SCAN's change to a fine one, and they aren't shifted to the measured gap. As a check of the size, r²SCAN's lowest structures were relaxed again in the large cell. There is no spin–orbit coupling, dispersion term or vibrational energy. Each run's spin is collinear and fixed. Open shells with no net spin were tried only on dangling bonds in a covalent crystal, or where some moments had turned over by themselves. Holes on separate anions were mostly tried only with parallel spins, so their net spin is undecided.", "known_error": "Against 60 measured levels of pairs, most of them in Si and none a deep one in an oxide, this method's HSE06 missed by 0.09 eV on average and by at most 0.42, so close levels or spins may be in the wrong order, and 14 of the 60 came out metastable or at or beyond a band's edge. Against 18 measured binding energies HSE06 missed by 0.21 eV on average and by at most 0.74, nearly always binding too strongly. Other functionals' values weren't checked against measurements. Levels in wide-gap oxides and nitrides are probably less sure, since they move with the share of exact exchange. The large cell moved about 95% of r²SCAN's levels and bindings by 0.09 eV or less, though it tends to move a layered host's further. Searching 61 defects again, with three times the random moves, found a lower state in HSE06 for 5 of them, by 0.2 to 0.5 eV, and at 7 of 183 stable charges.", "definitions": "The two parts are nearest neighbours of their kinds of site, and an interstitial lies beside its partner or on an atom beside it. A binding energy is the separate parts' energy less the pair's, so it's positive where they attract. At a fixed charge the parts share it in the cheapest way that their counted states allow, which may leave a hole (h⁺) or an electron (e⁻) to the crystal. At a given Fermi level each has its own stable charge, and electrons come and go at that level. A neutral defect is the lowest of its neutral state and its charged ones with their carriers given to the crystal, at the band's edge or self-trapped. Each charge has the lowest sites, shape and spin that were found for it, so a level may join states on unlike sites. Levels are thermodynamic. Stable charges, structures and unlabelled values are HSE06's. A level at or just beyond an edge is of a localised state, and may lie inside the real gap, above all where HSE06's is too narrow. Another functional's values are for the same charges, from its own valence band, and may lie outside its own gap. They're left out where no such state was obtained in it, or its lowest isn't counted. A state isn't counted if a carrier has over 30% of its weight spread on the far half of the atoms, so shallow, hydrogen-like levels are missing, and such a donor or acceptor shows as charged across the gap. Nor is one in which the host breaks down at an extreme charge, by joining its anions with more holes than the parts bring or by further atoms leaving their sites, though most that have a milder charge's shape do count, as do most pairs with v_O at +2. Such states weren't searched in full. A state's energy is its cell's less the perfect cell's, with its electrons exchanged at the valence band's top and no reservoir for its atoms. Its nearest atoms are in Å from its middle. An atom's moment is the spin in its share of the cell, which can be a neighbour's dangling bond's. A small v is a vacancy.", "notes_with_values_in_HSE06_unless_they_name_another_method": [], "band_gap_eV": {"HSE06": 1.14, "r2SCAN": 0.77}, "binding_energies": {"at_fixed_charge": [{"reaction": "Sn_Si(0) + C_i(+1) → Sn_Si–C_i(+1)", "binding_eV": {"HSE06": 0.41, "r2SCAN": 0.42, "r2SCAN_in_the_large_cell": 0.43}}, {"reaction": "Sn_Si(0) + C_i(0) → Sn_Si–C_i(0)", "binding_eV": {"HSE06": 0.41, "r2SCAN": 0.41, "r2SCAN_in_the_large_cell": 0.42}}, {"reaction": "Sn_Si(0) + C_i(-1) → Sn_Si–C_i(-1)", "binding_eV": {"HSE06": 0.36, "r2SCAN": 0.36, "r2SCAN_in_the_large_cell": 0.36}}], "by_fermi_level_in_HSE06": [{"fermi_level": "the valence band's top", "reaction": "Sn_Si(0) + C_i(+1) → Sn_Si–C_i(+1)", "binding_eV": {"HSE06": 0.41}}, {"fermi_level": "mid-gap", "reaction": "Sn_Si(0) + C_i(0) → Sn_Si–C_i(0)", "binding_eV": {"HSE06": 0.41}}, {"fermi_level": "the conduction band's bottom", "reaction": "Sn_Si(0) + C_i(-1) → Sn_Si–C_i(-1)", "binding_eV": {"HSE06": 0.36}}], "between_neutral_defects_in_HSE06": {"binding_eV": {"HSE06": 0.41}, "with_their_carriers_in_the_crystal": []}}, "stable_charges_in_HSE06": [1, 0, -1], "charge_transition_levels": [{"transition": "(+1/0)", "above_valence_band_eV": {"HSE06": 0.33, "r2SCAN": 0.14, "r2SCAN_in_the_large_cell": 0.13}, "below_conduction_band_in_HSE06_eV": 0.82}, {"transition": "(0/-1)", "above_valence_band_eV": {"HSE06": 1.07, "r2SCAN": 0.76, "r2SCAN_in_the_large_cell": 0.75}, "below_conduction_band_in_HSE06_eV": 0.08}], "parts_alone": {"Sn_Si": {"stable_charges_in_HSE06": [0], "charge_transition_levels": []}, "C_i": {"stable_charges_in_HSE06": [1, 0, -1], "charge_transition_levels": [{"transition": "(+1/0)", "above_valence_band_eV": {"HSE06": 0.33, "r2SCAN": 0.13, "r2SCAN_in_the_large_cell": 0.12}, "below_conduction_band_in_HSE06_eV": 0.82}, {"transition": "(0/-1)", "above_valence_band_eV": {"HSE06": 1.01, "r2SCAN": 0.7, "r2SCAN_in_the_large_cell": 0.69}, "below_conduction_band_in_HSE06_eV": 0.13}]}}, "states": [{"method": "HSE06, with r²SCAN's change to the finer mesh in its energy", "charge": 2, "stable_for_fermi_levels_eV": null, "net_spin_μB": 0, "structure": "One C lies between the sites, with 3 Si at 1.78 to 1.82 Å. One Sn lies 0.31 Å from a 4-fold site of Si, with 5 Si at 2.55 to 3.24 Å. Those two atoms are 3.89 Å apart. Of the host's other atoms, these have drawn apart: Si–Si from 2.36 to 3.17 Å.", "energy_eV": {"HSE06": -5638.842}, "of_which_Kumagai_Oba_correction_eV": 0.472}, {"method": "HSE06, with r²SCAN's change to the finer mesh in its energy", "charge": 1, "stable_for_fermi_levels_eV": [0.0, 0.33], "net_spin_μB": 1, "structure": "One C lies between the sites, with 3 Si at 1.78 to 1.83 Å. One Sn lies 0.31 Å from a 4-fold site of Si, with 5 Si at 2.55 to 3.25 Å. Those two atoms are 3.88 Å apart. Of the host's other atoms, these have drawn apart: Si–Si from 2.36 to 3.17 Å. Its largest moments, in μB, are 0.56 on C.", "energy_eV": {"HSE06": -5639.34}, "of_which_Kumagai_Oba_correction_eV": 0.164, "nearest_atoms": ["C -1.31 1.31 -0.57", "Sn 1.31 -1.31 0.57", "Si -0.95 0.95 1.13", "Si -2.55 2.55 -1.09", "Si -0.11 0.11 -1.23", "Si 2.99 -0.04 2.00", "Si 0.04 -2.99 2.00", "Si 2.86 -2.86 -0.90", "Si -3.99 1.17 -2.32", "Si -1.17 3.99 -2.31"], "next_state_found": {"method": "HSE06", "higher_by_eV": {"HSE06": 0.59}, "net_spin_μB": 1, "structure": "One C lies between the sites, with 3 Si at 1.76 to 1.85 Å. One Sn lies 0.31 Å from a 4-fold site of Si, with 4 Si at 2.50 to 2.53 Å. Those two atoms are 3.45 Å apart. Its largest moments, in μB, are 0.55 on C."}}, {"method": "HSE06, with r²SCAN's change to the finer mesh in its energy", "charge": 0, "stable_for_fermi_levels_eV": [0.33, 1.07], "net_spin_μB": 0, "structure": "One C lies between the sites, with 3 Si at 1.74 to 1.79 Å. One Sn lies 0.32 Å from a 4-fold site of Si, with 4 Si at 2.55 to 2.67 Å. Those two atoms are 3.86 Å apart.", "energy_eV": {"HSE06": -5639.013}, "of_which_Kumagai_Oba_correction_eV": 0, "nearest_atoms": ["C 1.30 -1.31 -0.56", "Sn -1.30 1.31 0.56", "Si 1.02 -1.03 1.13", "Si 0.13 -0.12 -1.19", "Si 2.52 -2.52 -1.07", "Si -0.05 2.98 2.03", "Si -2.98 0.05 2.03", "Si -2.86 2.86 -0.87", "Si 1.20 -3.99 -2.28", "Si 4.00 -1.20 -2.28"], "next_state_found": {"method": "HSE06", "higher_by_eV": {"HSE06": 0.33}, "net_spin_μB": 2, "structure": "One C lies between the sites, with 3 Si at 1.80 to 1.83 Å. One Sn lies 0.31 Å from a 4-fold site of Si, with 5 Si at 2.55 to 3.20 Å. Those two atoms are 3.78 Å apart. Of the host's other atoms, these have drawn apart: Si–Si from 2.36 to 3.19 Å. Its largest moments, in μB, are 0.59 on C and 0.40 on Si."}}, {"method": "HSE06, with r²SCAN's change to the finer mesh in its energy", "charge": -1, "stable_for_fermi_levels_eV": [1.07, 1.14], "net_spin_μB": 1, "structure": "One C lies between the sites, with 3 Si at 1.76 to 1.79 Å. One Sn lies 0.34 Å from a 4-fold site of Si, with 5 Si at 2.55 to 3.24 Å. Those two atoms are 3.77 Å apart. Of the host's other atoms, these have drawn apart: Si–Si from 2.36 to 3.09 Å. Its largest moments, in μB, are 0.36 on Si.", "energy_eV": {"HSE06": -5637.948}, "of_which_Kumagai_Oba_correction_eV": 0.034, "nearest_atoms": ["C 1.28 -1.28 -0.53", "Sn -1.28 1.28 0.53", "Si 0.97 -0.96 1.18", "Si 0.12 -0.11 -1.20", "Si 2.49 -2.49 -1.03", "Si -0.03 2.94 2.01", "Si -2.94 0.04 2.02", "Si -2.86 2.86 -0.86", "Si 1.21 -3.99 -2.27", "Si 3.99 -1.21 -2.27"], "next_state_found": {"method": "HSE06, with r²SCAN's change to the finer mesh in its energy", "higher_by_eV": {"HSE06": 0.04}, "net_spin_μB": 1, "structure": "One C lies between the sites, with 3 Si at 1.76 to 1.79 Å. One Sn lies on a 4-fold site of Si, with 4 Si at 2.55 to 2.59 Å. Those two atoms are 3.84 Å apart. Its largest moments, in μB, are 0.42 on Si."}}, {"method": "HSE06, with r²SCAN's change to the finer mesh in its energy", "charge": -2, "stable_for_fermi_levels_eV": null, "net_spin_μB": 0, "structure": "One C lies between the sites, with 3 Si at 1.77 to 1.79 Å. One Sn lies on a 4-fold site of Si, with 4 Si at 2.55 to 2.59 Å. Those two atoms are 3.86 Å apart. Of the host's other atoms, these have drawn apart: Si–Si from 2.36 to 3.16 Å.", "energy_eV": {"HSE06": -5636.486}, "of_which_Kumagai_Oba_correction_eV": 0.243}], "search": {"charges_tried": [-2, -1, 0, 1, 2, 3, 4], "r2SCAN_relaxations_in_the_small_cell": 475, "r2SCAN_relaxations_in_the_main_cell": 39, "HSE06_relaxations": 15}, "host_crystal": {"lattice": "relaxed in r²SCAN", "primitive_cell_Å": ["0.0000 2.7221 -2.7221", "-2.7221 -2.7221 0.0000", "0.0000 2.7221 2.7221"], "atoms_Å": ["Si -2.0415 0.6805 -2.0416", "Si -0.6805 2.0416 2.0416"], "static_permittivity_in_r2SCAN_xx_yy_zz": [11.7, 11.7, 11.7], "supercells": {"small": {"atoms": 64, "nearest_image_Å": 10.9}, "main": {"atoms": 216, "nearest_image_Å": 16.3, "matrix": [[-3, -6, -3], [-3, 0, 3], [-3, 0, -3]], "k_point": [0.23, -0.23, -0.25]}, "large": {"atoms": 512, "nearest_image_Å": 21.8}}}, "run_times": ["search of many r²SCAN relaxations, four at a time, in the small cell, 11 runs (64 to 65 atoms): 564 to 1,245 s each on 16 vCPUs (AMD EPYC).", "r²SCAN relaxation, in the main cell, 40 runs: 70 to 608 s each on 8 vCPUs (AMD EPYC, Intel Xeon).", "HSE06 band edges, in the primitive cell (2 atoms): 7 s on 32 vCPUs (AMD EPYC).", "r²SCAN band edges, in the primitive cell, 2 runs (2 atoms): 6 to 14 s each on 32 vCPUs (AMD EPYC).", "HSE06 relaxation, in the main cell, 16 runs: 7 to 18 s each on one H100.", "r²SCAN single point, in the main cell on 2×2×2 k-points, 19 runs: 83 to 341 s each on 16 vCPUs (AMD EPYC, Intel Xeon).", "r²SCAN single point, in the main cell, 8 runs: 54 to 126 s each on 8 vCPUs (AMD EPYC).", "r²SCAN relaxation, in the large cell: 113 s on 32 vCPUs (AMD EPYC).", "r²SCAN relaxation, in the large cell, 3 runs: 9 to 16 s each on one H100."]}